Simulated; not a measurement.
{"material": "amorphous In₅₈Sn₄₂ oxide", "family": "amorphous oxide semiconductors", "design": {"base": "Sn", "second": "In", "second_percent": 58, "third": null, "third_percent": 0, "fourth": null, "fourth_percent": 0}, "nominal_atomic_percent": {"In": 21.4, "O": 63.1, "Sn": 15.5}, "method": "One cell of this glass, which learned potentials quenched from the melt and DFT then relaxed. One cell's values scatter about the glass's. Springs kept the hot anions from pairing. So fast a quench leaves more disorder than a real glass has, and the composition may really crystallise or unmix. VASP then calculated the cells in r²SCAN+rVV10 at one k-point, without spin. A cell counts as relaxed if no force is over 0.15 eV/Å. A learned potential proposes how the ions follow a strain or a field, and directions in which it slides are pinned. That can leave one cell's modulus a fifth too high. The moduli are Voigt's averages, an upper bound. Neighbours are counted within 1.32 times the cation's usual distance to its three nearest anions, and their means are over the cations. The mean bond length averages each kind of bond's median. The formation energy is from the elements' crystals and molecules, whose runs had their own cutoff and k-meshes, with no correction. The electrons' responses are plain r²SCAN's. ε∞ is from our DFT code, by perturbation theory on a 3×3×3 mesh, with the cells as VASP had relaxed them. The ions' part of κ is VASP's, with Born charges from a finite field at one k-point. The spectrum is VASP's, of independent electrons on a 3×3×3 mesh, with the empty bands raised by HSE06's shift. Tauc's line is fitted where α is 30,000 to 200,000 per cm, and no gap is given where it ends well below the cells' lowest transitions. The index is at 633 nm, from our DFT code's ε∞, with that spectrum's dispersion.", "check_against_measurements": {"summary": "Against measurements on dense films and bulk glasses of oxides and oxynitrides, this method's mean error, and its root-mean-square error in a change, were: density 1% low and 5% (45 cases); Young's modulus 18% low and 21% (29 cases); index 1% high and 3% (34 cases); dielectric constant κ 3% low and 37% (76 cases); Tauc gap 13% low and 23% (31 cases, and 1 with no value). Over amorphous materials of all sorts, they were 1% high and 2% for 50 bond lengths, and 1% high and 13% for 53 coordination numbers. No formation energy or thermal conductivity was compared. Those cases had ε∞ from VASP's finite field at one k-point, so the index and κ with our DFT code's ε∞ haven't been compared with measurements.", "properties": {"density": {"bar": "met", "least_change_taken_as_resolved": "12%"}, "Young's modulus": {"bar": "missed, with an error in a change of 21% (23% among films), against a bar of 11% and 64% for predicting no change", "least_change_taken_as_resolved": "26%"}, "refractive index": {"bar": "missed, with an error in a change of 4.1% among films, against a bar of 3.5% and 19% for predicting no change", "least_change_taken_as_resolved": "7%"}, "dielectric constant κ": {"bar": "missed, with an error in a change of 37% (45% among films), against a bar of 15% and 90% for predicting no change", "least_change_taken_as_resolved": "57%"}, "mean bond length": {"bar": "missed, with an error in a change of 2.7% among films, against a bar of 2% and 22% for predicting no change", "least_change_taken_as_resolved": "4%"}, "mean coordination number": {"bar": "missed, with an error in a change of 13% (15% among films), against a bar of 10% and 69% for predicting no change", "least_change_taken_as_resolved": "17%"}}}, "atoms_in_the_cell": {"In": 22, "O": 65, "Sn": 16}, "density_g_per_cm3": 6.852, "youngs_modulus_gpa": 120.313, "mean_coordination": 5.816, "mean_bond_length_angstrom": 2.125, "formation_energy_ev_per_atom": -1.775, "static_dielectric_constant": 17.327, "refractive_index": 2.193, "bulk_modulus_gpa": 119.881, "shear_modulus_gpa": 45.138, "electronic_dielectric_constant": 4.52, "hse06_gap_between_levels_at_gamma_ev": 1.708, "failures": [], "structure_from_the_learned_potential": {"cubic_cell_side_angstrom": 11.001, "positions_angstrom": {"In": [[4.117, 1.657, 2.904], [0.317, 6.558, 3.312], [5.965, 6.355, 0.841], [0.634, 5.405, 10.268], [1.773, 2.736, 8.752], [4.231, 5.053, 8.903], [9.332, 2.468, 10.239], [10.179, 1.248, 7.253], [10.594, 8.44, 8.822], [7.784, 3.882, 6.945], [2.488, 10.663, 7.792], [7.914, 9.279, 6.786], [0.999, 2.902, 1.744], [4.122, 7.556, 3.079], [3.2, 5.121, 1.077], [6.19, 2.932, 0.451], [1.09, 1.495, 4.686], [6.267, 10.194, 2.471], [4.275, 0.094, 10.435], [0.659, 0.101, 10.427], [7.912, 6.135, 9.329], [7.469, 9.11, 10.255]], "O": [[7.63, 5.648, 2.657], [2.357, 6.024, 2.99], [1.275, 1.342, 6.849], [6.829, 0.007, 6.683], [6.612, 6.226, 4.988], [10.9, 1.704, 9.186], [3.157, 9.32, 6.331], [3.656, 6.632, 7.585], [5.924, 8.528, 6.937], [4.937, 0.435, 1.375], [10.024, 1.568, 4.105], [2.715, 6.045, 10.119], [0.026, 5.354, 1.573], [7.342, 4.789, 0.092], [7.92, 9.633, 1.172], [3.534, 9.357, 9.375], [10.0, 9.756, 10.569], [10.081, 5.494, 4.821], [6.221, 10.518, 9.515], [9.213, 3.379, 2.301], [1.736, 3.669, 10.943], [10.07, 10.253, 2.72], [0.739, 7.943, 4.85], [6.366, 7.337, 10.086], [9.985, 3.262, 6.347], [4.765, 0.909, 4.774], [6.115, 2.69, 7.077], [3.486, 3.447, 7.791], [6.193, 5.419, 7.865], [7.691, 3.663, 4.849], [5.811, 2.943, 2.5], [9.74, 10.416, 6.368], [0.735, 3.547, 3.767], [0.672, 10.101, 8.511], [7.475, 0.634, 3.252], [8.994, 7.036, 0.183], [7.94, 1.702, 0.499], [5.337, 1.97, 9.82], [2.505, 0.967, 9.619], [8.311, 2.022, 8.345], [6.188, 9.247, 4.403], [4.939, 5.588, 2.555], [1.112, 10.442, 4.482], [4.674, 4.23, 5.068], [3.825, 7.38, 0.977], [2.811, 2.585, 4.981], [1.708, 5.435, 5.752], [6.19, 7.957, 2.284], [10.654, 1.453, 0.917], [4.367, 0.607, 7.34], [0.737, 4.498, 8.357], [3.63, 9.539, 3.187], [0.659, 7.541, 10.367], [8.537, 8.302, 8.548], [3.042, 3.492, 2.426], [4.833, 4.595, 10.871], [8.757, 8.32, 5.174], [9.733, 4.482, 10.372], [2.031, 1.058, 2.594], [0.75, 8.338, 2.048], [9.39, 7.567, 2.872], [0.514, 7.149, 7.401], [2.129, 9.996, 0.54], [8.971, 5.443, 7.669], [3.888, 7.01, 5.061]], "Sn": [[4.348, 2.424, 6.235], [1.822, 10.009, 2.576], [9.816, 8.708, 1.271], [6.413, 1.12, 8.323], [9.048, 1.116, 2.25], [7.55, 7.515, 3.743], [10.846, 5.267, 6.752], [2.598, 8.108, 10.586], [5.333, 6.697, 6.48], [6.225, 4.495, 3.717], [5.069, 10.155, 5.835], [9.661, 3.565, 4.283], [2.235, 7.431, 6.229], [2.69, 4.472, 4.258], [10.363, 9.48, 4.655], [9.039, 5.179, 1.21]]}}, "structure_relaxed_by_dft": {"cubic_cell_side_angstrom": 10.982, "positions_angstrom": {"In": [[4.111, 1.652, 2.896], [0.315, 6.55, 3.311], [5.949, 6.337, 0.833], [0.63, 5.406, 10.244], [1.767, 2.729, 8.737], [4.225, 5.039, 8.894], [9.31, 2.465, 10.23], [10.16, 1.248, 7.246], [10.568, 8.428, 8.806], [7.775, 3.866, 6.935], [2.481, 10.649, 7.769], [7.899, 9.251, 6.778], [0.989, 2.894, 1.737], [4.122, 7.551, 3.074], [3.183, 5.11, 1.078], [6.169, 2.918, 0.453], [1.088, 1.497, 4.681], [6.248, 10.175, 2.465], [4.269, 0.094, 10.406], [0.66, 0.107, 10.413], [7.887, 6.128, 9.293], [7.459, 9.088, 10.246]], "O": [[7.619, 5.632, 2.651], [2.352, 6.023, 2.978], [1.277, 1.342, 6.838], [6.825, 0.003, 6.666], [6.606, 6.219, 4.978], [10.876, 1.704, 9.173], [3.149, 9.304, 6.307], [3.642, 6.615, 7.581], [5.911, 8.505, 6.931], [4.935, 0.443, 1.36], [10.0, 1.556, 4.098], [2.706, 6.04, 10.1], [0.031, 5.349, 1.562], [7.328, 4.774, 0.079], [7.916, 9.634, 1.179], [3.529, 9.336, 9.336], [9.973, 9.748, 10.544], [10.053, 5.49, 4.811], [6.213, 10.492, 9.498], [9.199, 3.375, 2.289], [1.728, 3.659, 10.915], [10.048, 10.225, 2.728], [0.735, 7.932, 4.857], [6.343, 7.326, 10.06], [9.972, 3.254, 6.337], [4.745, 0.902, 4.769], [6.106, 2.684, 7.06], [3.476, 3.444, 7.775], [6.188, 5.402, 7.852], [7.682, 3.655, 4.84], [5.8, 2.937, 2.502], [9.734, 10.385, 6.383], [0.729, 3.549, 3.755], [0.677, 10.08, 8.501], [7.45, 0.628, 3.269], [8.974, 7.033, 0.171], [7.914, 1.687, 0.504], [5.327, 1.967, 9.796], [2.503, 0.969, 9.608], [8.294, 2.008, 8.336], [6.167, 9.21, 4.391], [4.923, 5.579, 2.56], [1.127, 10.427, 4.48], [4.671, 4.231, 5.069], [3.833, 7.387, 0.971], [2.799, 2.59, 4.982], [1.701, 5.426, 5.737], [6.19, 7.943, 2.264], [10.633, 1.438, 0.921], [4.363, 0.606, 7.335], [0.734, 4.489, 8.34], [3.641, 9.542, 3.18], [0.649, 7.543, 10.365], [8.514, 8.272, 8.534], [3.037, 3.484, 2.424], [4.819, 4.582, 10.857], [8.745, 8.311, 5.153], [9.717, 4.48, 10.346], [2.023, 1.062, 2.584], [0.76, 8.329, 2.051], [9.371, 7.524, 2.842], [0.517, 7.135, 7.404], [2.138, 9.978, 0.54], [8.955, 5.445, 7.638], [3.879, 6.992, 5.05]], "Sn": [[4.339, 2.421, 6.227], [1.828, 10.0, 2.575], [9.809, 8.693, 1.265], [6.4, 1.113, 8.304], [9.015, 1.097, 2.248], [7.542, 7.501, 3.731], [10.826, 5.259, 6.738], [2.597, 8.098, 10.563], [5.324, 6.677, 6.471], [6.219, 4.486, 3.712], [5.061, 10.134, 5.825], [9.646, 3.559, 4.271], [2.233, 7.415, 6.227], [2.696, 4.474, 4.249], [10.357, 9.474, 4.664], [9.024, 5.179, 1.202]]}}, "run_times": ["r²SCAN response to a field in our DFT code, 4 runs (103 atoms): 29 to 44 s each on one H100."]}